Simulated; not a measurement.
{"formula": "Sr2MoO4", "space_group": "Pbca", "property": "a calculation that gave no result", "of": {"calculation": "magnetocrystalline anisotropy", "settings": {"functional": "r2SCAN", "self-consistent": false}}, "method": {"name": "magnetocrystalline anisotropy, for the crystal as relaxed in r²SCAN+U (U = 2.7 eV on Mo)", "program": "dft"}, "notes": ["The remaining notes are on the crystal's structure and ground state.", "The crystal's structure is within 0.1 Å of space group Cmce.", "The gap in r²SCAN+U may be too narrow, but a U on Mo or W can also open a gap in a crystal that is really a metal.", "r²SCAN+U can choose the wrong magnetic order, or give one to a crystal that really has none."], "caution": "The crystal's structure or ground state is in some doubt; see the notes after the results.", "structure": {"cell": {"a": 5.646, "b": 12.471, "c": 5.756}, "sites": [["Sr", "8c", -0.0004, 0.1442, 0.4887], ["Mo", "4a", 0, 0, 0], ["O", "8c", -0.0011, 0.6621, 0.4638], ["O", "8c", 0.2452, 0.5112, 0.7448]], "relaxed_in": "r²SCAN+U (U = 2.7 eV on Mo)", "starting_structure": "a calculated one from the Alexandria database"}, "ground_state": {"method": "r²SCAN+U", "program": "dft", "energy_above_hull_meV_per_atom": 0, "magnetic_order": "antiferromagnetic"}, "notes_on_the_results": {"notes": ["The anisotropy is not settled, since r²SCAN loses the gap that the crystal has in its ground state; and since the spins' response to spin–orbit coupling could not be solved in second variation. The finest k-mesh has 147 points, with a smearing of 0.1 eV.", "The remaining notes are on the crystal's structure and ground state.", "Against the structure on which the magnetic orders were first compared, the lowest one's relaxation strains the crystal by up to 1.9% and shifts atoms by up to 0.06 Å."]}, "run_times": {"this_calculation": ["r²SCAN single point with force-theorem magnetic anisotropy, stopped by an error (28 atoms, 24 k-points, spin-polarised): 66 s on 16 vCPUs (AMD EPYC).", "r²SCAN single point, 2 runs (28 atoms, spin-polarised): 36 s (24 k-points) and 2.2 min (147 k-points) on 16 vCPUs (AMD EPYC).", "pymatgen, Ewald sums of magnetic dipoles: 1 s on 4 vCPUs (AMD EPYC).", "Together these used 63 vCPU-minutes."]}}